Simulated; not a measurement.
{"formula": "Tl2Ag2PaSe4", "space_group": "C2/m", "property": "band gap", "method": {"name": "HSE06, without phonons or spin–orbit coupling", "program": "dft", "known_error": "We have no test on such magnets, and in our tests on four magnetic dioxides of actinides HSE06 missed the measured gap by 0.3 eV on average."}, "notes": ["Whether the gap is direct is judged in the zone of the magnetic cell, which is twice as large as the crystal's primitive cell and folds its bands.", "Spin–orbit coupling, which is left out, may narrow this gap.", "In our tests on 202 insulators with thallium, it took 0.15 eV off the gap in the median, and up to 1.0.", "HSE06 with spin–orbit coupling isn't set up here for magnets.", "The remaining notes are on the crystal's structure and ground state.", "Few compounds of Pa have been made, so a missing competing phase is likelier than usual.", "A partly filled 5f shell has several states in r²SCAN, and a calculation can end in one that is up to 0.1 eV per atom above the lowest, with another gap and another ranking of the magnetic orders.", "r²SCAN puts the filled 5f levels of protactinium too high and the empty ones too low, so the real gap may be much wider than r²SCAN's.", "The ground state's band edges weren't searched for again with spin–orbit coupling, so its gap with that may be too wide. The ground state's two gaps alone don't show whether spin–orbit coupling has inverted the bands.", "r²SCAN+rVV10 can choose the wrong magnetic order, or give one to a crystal that really has none."], "caution": "The crystal's structure or ground state is in some doubt; see the notes after the results.", "values": {"band_gap_eV": 1.59, "gap_type": "direct", "least_direct_gap_eV": 1.59, "band_gap_with_spin_orbit_eV": null}, "structure": {"cell": {"a": 14.455, "b": 4.286, "c": 9.461, "beta": 126.67}, "sites": [["Tl", "4i", 0.3721, 0, 0.2957], ["Ag", "4i", 0.3079, 0, 0.6265], ["Pa", "2a", 0, 0, 0], ["Se", "4i", 0.0725, 0, 0.3575], ["Se", "4i", 0.3445, 0, 0.9378]], "relaxed_in": "r²SCAN+rVV10", "starting_structure": "a calculated one, made by putting other elements into a structure from the Materials Project or the Crystallography Open Database and relaxing it with the learned potential PET-OMat"}, "ground_state": {"method": "r²SCAN+rVV10", "program": "dft", "energy_above_hull_meV_per_atom": 0, "band_gap_eV": 0.3, "band_gap_with_spin_orbit_eV": 0.11, "magnetic_order": "antiferromagnetic"}, "notes_on_the_results": {"notes": ["The remaining notes are on the crystal's structure and ground state.", "The ground state's moments on protactinium are the spins alone, without the orbital moments that spin–orbit coupling brings. The real moments on protactinium, and their order, may be quite different, or they may vanish."]}, "run_times": {"this_property": ["HSE06 single point with band energies, 2 runs (18 atoms, 18 k-points, bands at 6 k-points, spin-polarised): 19 to 20 min each on 16 vCPUs (AMD EPYC).", "PBEsol+U single point, 2 runs (18 atoms, 8 k-points, spin-polarised): 29 s to 10 min each on 4 vCPUs (Intel Xeon).", "PBEsol+U search for the lowest filling of the orbitals (18 atoms, 8 k-points, spin-polarised, light settings): 5.1 min on 4 vCPUs (Intel Xeon).", "Together these used 11 vCPU-hours."]}}